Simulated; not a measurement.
{"formula": "La2O(CN2)2", "space_group": "C2/c", "property": "band gap", "method": {"name": "HSE06, without phonons or spin–orbit coupling, but for the values that name the coupling", "program": "dft"}, "notes": ["HSE06's band edges were sought on its k-mesh, at points where the ground state's bands lie at or near their edges, and where its own levels pointed to a narrower gap. So a place that symmetry doesn't fix is usually taken from those bands, and is only rough.", "Coordinates of k are in the reciprocal axes of the conventional cell."], "values": {"band_gap_eV": 4.54, "gap_type": "indirect", "valence_top_at": "zone-boundary point k = (0.5, 0.5, −0.5)", "conduction_bottom_at": "near k = (0.23, 0, −0.33)", "least_direct_gap_eV": 4.75, "least_direct_gap_at": "near k = (0.5, 0, −0.45)", "band_gap_with_spin_orbit_eV": 4.53}, "structure": {"cell": {"a": 13.54, "b": 6.261, "c": 6.108, "beta": 104.75}, "sites": [["La", "8f", 0.1006, 0.2145, 0.0753], ["C", "8f", 0.1526, 0.2737, 0.6116], ["O", "4e", 0, 0.974, 0.25], ["N", "8f", 0.0922, 0.3823, 0.4704], ["N", "8f", 0.2084, 0.1583, 0.7524]], "relaxed_in": "r²SCAN", "starting_structure": "a measured one from the Crystallography Open Database"}, "ground_state": {"method": "r²SCAN", "program": "dft", "energy_above_hull_meV_per_atom": 0, "band_gap_eV": 3.7, "magnetic_order": "none"}, "notes_on_the_results": {"notes": ["The gap with spin–orbit coupling is HSE06's, less the 0.01 eV that the coupling takes from the gap in r²SCAN on this structure."], "on_the_method": {"known_error": "In our tests on crystals other than halides to which it gave 4 to 6 eV, HSE06 missed 14 measured band gaps by 0.4 eV on average, nearly always too narrow, and 28 edges of absorption by as much, either way."}}, "run_times": {"this_property": ["HSE06 single point with band energies (18 atoms, 24 k-points, bands at 4 k-points): 81 s on 16 vCPUs (AMD EPYC).", "r²SCAN+SOC single point with band energies (18 atoms, 48 k-points, with a search for the band edges): 5.3 min on 16 vCPUs (Intel Xeon).", "Together these used 1.8 vCPU-hours.", "Of these, the runs added for a study of the band edges with spin–orbit coupling used 85 vCPU-minutes."]}}